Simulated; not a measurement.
{"formula": "Mn4CuAlC2", "space_group": "P-6m2", "property": "Bader charges", "method": {"name": "r²SCAN, with Bader's analysis of the density", "program": "our DFT code", "known_error": "In our tests on over 100 crystals, our DFT code's and VASP's mean charges of an element differed by 0.01 e in the median, and by about 0.3 e at most, in perchlorates, where our DFT code's match a calculation with all the electrons."}, "notes": ["Sites are numbered by element in the order of the structure's list, and are given only where an element's atoms differ by 0.05 e or more.", "A Bader charge is not an oxidation state: in a salt it's usually smaller, and in an alloy it also counts how the atoms share the space.", "Our own script averages the atoms' charges, and gives any maximum of the density on a bond between two like atoms of a non-metal or metalloid to those atoms.", "Electrons between the atoms, as in an electride, count as an atom's unless the density has a maximum there.", "The remaining notes are on the crystal's structure and ground state.", "r²SCAN can give a metal moments that are too large, or that the real one lacks, and can choose the wrong order."], "values": {"mean_charges_e": {"Mn": 0.69, "Cu": -0.37, "Al": 0.32, "C": -1.35}, "charges_of_unlike_sites_e": {"Mn1": 0.51, "Mn2": 0.87}, "mean_basin_volumes_Å3": {"Mn": 10.5, "Cu": 14.9, "Al": 13.6, "C": 9.2}}, "structure": {"cell": {"a": 2.851, "c": 12.659}, "sites": [["Mn", "2g", 0, 0, 0.3336], ["Mn", "2h", "1/3", "2/3", 0.1609], ["Cu", "1a", 0, 0, 0], ["Al", "1d", "1/3", "2/3", 0.5], ["C", "2i", "2/3", "1/3", 0.2478]], "relaxed_in": "r²SCAN", "starting_structure": "a calculated one from the Open Quantum Materials Database"}, "ground_state": {"method": "r²SCAN", "program": "our DFT code", "energy_above_hull_meV_per_atom": 58, "magnetic_order": "antiferromagnetic"}, "run_times": {"this_property": ["Our DFT code, r²SCAN single point with Bader charges (16 atoms, 578 k-points, spin-polarised): 25 s on 16 vCPUs (AMD EPYC)."]}}